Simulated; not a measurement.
{"material": "Ga(010) on W₂C(111) (ζ-Fe₂N structure)", "family": "metal films on conducting carbides and nitrides", "design": {"metal": "Ga(010)", "substrate": "W2C(111)"}, "interface": "Ga(010) on W₂C(111) (ζ-Fe₂N structure)", "metal_structure": "α-gallium", "model": "A clean film on a clean face, at 0 K. It is strained to a common cell with at least six of its atoms to a layer, and never to a smaller one or a multiple of that, even where the two lattices match, so it usually meets the face at many different sites. The work of adhesion is the work to part them, or twice the metal's surface energy if that is less. The contact angle follows from it by the Young–Dupré equation.", "method": "r²SCAN+rVV10 with PAW at 450 eV, in the DFT code. The learned potential PET-MAD searched for the face's reconstruction and the film's placing, and DFT relaxed the lowest that it found, with the ceramic's lower half held and the film's outer layers rigid. There is no dipole correction. Each material's crystal and surface energy, and an insulator's band edges, were calculated once beforehand, and aren't among this design's timed runs.", "check_against_measurements": {"summary": "The work of adhesion was compared with published wetting, mostly read at second hand (Samsonov 1980, Xiao 1996, Nicholas 1998, Frage 2002, and others). Nearly all is of liquid drops, whose works were divided by 0.78, the median ratio of the liquids' measured tensions to the calculated surface energies. Only six pairs on these crystals were scored, too few for a verdict. Changes between Ag, Cu, Co and Ni on TiN were 0.89 J/m² off, against 1.68 for predicting none. The one change of substrate was 2.7 J/m² off, against a single doubtful angle for Co on ZrN, so the least change is supported only for a change of metal. On TiN and TiC, Ag, Cu, Co and Sn came out 0.5 to 1.2 J/m² too high. Pairs that reacted in the laboratory or were disputed were left out, though some are allowed here, such as Co on TiC. The angle was not scored, and the height is unchecked. Those six are all on the rock salt structure. Two that were found later, Cu on Mo₂C and Ag on Ti₂SnC, were missed by 0.1 and 0.2 J/m². The second was calculated to wet fully, so its value is just twice silver's surface energy. The other structures are unchecked, as are films of Sb, Bi and compounds.", "properties": {"work of adhesion": {"bar": "missed, with an error in a change of 1.30 J/m² where at most 0.45 was allowed, on 4 independent changes where 8 were needed", "least_change_taken_as_resolved": "1.5 J/m²"}}}, "known_limit": "The work to part is the strained film's, while the metal's surface energy is the unstrained one. The contact angle, the cap on the work of adhesion and any interface energy therefore mix the two, and may be biased where the strain changes the film's area by over 5%, as it does in this cell. The size of that bias wasn't calculated.", "warnings": ["To fit the cell, the film is strained by over 7% in one direction, far more than a thick film would hold. The work to part is that strained film's, while the metal's surface energy, which sets the contact angle and caps the work of adhesion, is the unstrained one."], "caution": "Some of these results are doubtful; see the notes after them.", "work_of_adhesion_J_per_m2": 2.64, "work_to_part_J_per_m2": 2.97, "work_to_part_before_sides_relax_J_per_m2": 3.63, "work_to_part_by_PET_MAD_J_per_m2": 2.56, "contact_angle_degrees": 0, "metal_surface_energy_J_per_m2": 1.32, "ceramic_surface_energy_mean_of_both_faces_J_per_m2": 3.06, "first_layer_above_highest_ceramic_atom_angstrom": 1.28, "first_layer_to_nearest_ceramic_atom": {"Ga–W": {"least_angstrom": 2.55, "mean_angstrom": 2.68}, "Ga–C": {"least_angstrom": 2.39, "mean_angstrom": 2.95}}, "in_the_top_angstrom_of_a_cell_of_the_bare_face": "3 W and 3 C", "area_angstrom2": 147.2, "film_principal_strains": [0.0064, -0.0873], "angle_as_laid_between_film_shortest_in_plane_bond_and_face_shortest_repeat_degrees": 23.1, "k_mesh": [2, 2, 1], "crystals": ["W₂C is indexed in Pbcn, with a = 4.710 Å, b = 6.064 Å, c = 5.195 Å, as DFT relaxed it. It started from the Materials Project's entry mp-2034, which PET-MAD relaxed first.", "Ga is indexed in Cmce, with a = 4.461 Å, b = 7.564 Å, c = 4.491 Å, as DFT relaxed it."], "structure_relaxed_by_PET_MAD": {"cell_angstrom": [[-10.176, 6.997, 0.0], [-10.861, -6.997, 0.0], [0.0, 0.0, 30.031]], "elements": ["W", "W", "W", "W", "W", "W", "C", "C", "C", "C", "C", "C", "W", "W", "W", "W", "W", "W", "C", "C", "C", "C", "C", "C", "W", "W", "W", "W", "W", "W", "W", "W", "W", "W", "W", "W", "W", "W", "W", "W", "W", "W", "C", "C", "C", "C", "C", "C", "W", "W", "W", "W", "W", "W", "C", "C", "C", "C", "C", "C", "W", "W", "W", "W", "W", "W", "W", "W", "W", "W", "W", "W", "W", "W", "W", "W", "W", "W", "C", "C", "C", "C", "C", "C", "W", "W", "W", "W", "W", "W", "C", "C", "C", "C", "C", "C", "W", "W", "W", "W", "W", "W", "W", "W", "W", "W", "W", "W", "Ga", "Ga", "Ga", "Ga", "Ga", "Ga", "Ga", "Ga", "Ga", "Ga", "Ga", "Ga", "Ga", "Ga", "Ga", "Ga", "Ga", "Ga", "Ga", "Ga", "Ga", "Ga", "Ga", "Ga", "Ga", "Ga", "Ga", "Ga", "Ga", "Ga", "Ga", "Ga", "Ga", "Ga", "Ga", "Ga", "Ga", "Ga", "Ga", "Ga", "Ga", "Ga", "Ga", "Ga", "Ga", "Ga", "Ga", "Ga", "Ga", "Ga", "Ga", "Ga", "Ga", "Ga", "Ga", "Ga", "Ga", "Ga", "Ga", "Ga", "Ga", "Ga", "Ga", "Ga", "Ga", "Ga", "Ga", "Ga", "Ga", "Ga", "Ga", "Ga", "Ga", "Ga", "Ga", "Ga", "Ga", "Ga", "Ga", "Ga", "Ga", "Ga", "Ga", "Ga", "Ga", "Ga", "Ga", "Ga", "Ga", "Ga", "Ga", "Ga", "Ga", "Ga", "Ga", "Ga"], "positions_angstrom": [[-3.513, -0.291, 5.623], [-17.538, -0.291, 5.623], [-10.526, -0.291, 5.623], [-11.383, 4.711, 5.773], [-15.232, -2.286, 5.773], [-8.219, -2.286, 5.773], [-11.822, 1.266, 5.622], [-4.809, 1.266, 5.622], [-18.834, 1.266, 5.622], [-13.462, 4.571, 5.5], [-17.311, -2.426, 5.5], [-10.298, -2.426, 5.5], [-5.278, -2.539, 6.158], [-8.442, 4.457, 6.158], [-12.291, -2.539, 6.158], [-13.206, 2.601, 6.373], [-6.193, 2.601, 6.373], [-10.042, -4.396, 6.373], [-9.911, 6.001, 6.308], [-13.76, -0.995, 6.308], [-6.747, -0.995, 6.308], [-8.292, 2.38, 6.342], [-12.141, -4.617, 6.342], [-15.304, 2.38, 6.342], [-10.363, 2.369, 6.717], [-14.212, -4.628, 6.717], [-7.2, -4.628, 6.717], [-8.231, 0.372, 6.924], [-1.218, 0.372, 6.924], [-15.243, 0.372, 6.924], [-12.348, 0.063, 7.44], [-5.336, 0.063, 7.44], [-19.361, 0.063, 7.44], [-3.042, -1.857, 7.73], [-17.068, -1.857, 7.73], [-10.055, -1.857, 7.73], [-10.394, 4.931, 8.267], [-14.243, -2.066, 8.267], [-7.23, -2.066, 8.267], [-15.178, 3.022, 8.517], [-8.165, 3.022, 8.517], [-12.014, -3.974, 8.517], [-10.246, 2.855, 8.732], [-14.095, -4.141, 8.732], [-7.082, -4.141, 8.732], [-1.654, -0.592, 8.719], [-15.679, -0.592, 8.719], [-8.666, -0.592, 8.719], [-12.328, 2.727, 8.983], [-5.315, 2.727, 8.983], [-9.164, -4.27, 8.983], [-10.08, 0.824, 9.302], [-3.067, 0.824, 9.302], [-17.092, 0.824, 9.302], [-13.748, 4.201, 9.532], [-6.735, 4.201, 9.532], [-10.584, -2.795, 9.532], [-12.166, 0.703, 9.532], [-5.153, 0.703, 9.532], [-19.178, 0.703, 9.532], [-14.254, 0.565, 9.757], [-7.246, 0.57, 9.773], [-11.09, -6.431, 9.763], [-5.059, -1.368, 10.02], [-19.084, -1.36, 10.049], [-12.066, -1.365, 10.011], [-12.245, 5.308, 10.486], [-16.129, -1.668, 10.487], [-9.107, -1.678, 10.511], [-10.06, 3.522, 10.75], [-13.9, -3.499, 10.732], [-6.946, -3.493, 10.723], [-14.255, 3.127, 11.231], [-7.254, 3.183, 11.279], [-11.128, -3.814, 11.271], [-11.976, 1.251, 11.566], [-4.959, 1.244, 11.577], [-19.01, 1.282, 11.585], [-14.066, 1.085, 11.841], [-7.055, 1.109, 11.845], [-10.93, -5.887, 11.824], [-14.045, 3.762, 13.314], [-7.034, 3.867, 13.446], [-10.925, -3.136, 13.387], [-9.156, 0.931, 11.972], [-2.171, 0.912, 11.992], [-16.203, 0.95, 11.951], [-10.066, 6.02, 12.239], [-13.91, -1.002, 12.208], [-6.908, -0.979, 12.261], [-10.525, 2.385, 12.552], [-3.519, 2.378, 12.548], [-7.394, -4.603, 12.575], [-1.944, -1.069, 12.58], [-15.95, -1.084, 12.569], [-8.962, -1.046, 12.619], [-4.005, -1.304, 12.537], [-18.013, -1.254, 12.637], [-11.022, -1.258, 12.592], [-11.999, 3.855, 12.93], [-15.838, -3.165, 12.861], [-8.846, -3.144, 12.937], [-9.126, 3.62, 13.431], [-13.036, -3.309, 13.429], [-5.958, -3.321, 13.297], [-14.066, 1.754, 13.825], [-6.841, 1.875, 13.785], [-10.893, -5.148, 13.798], [-20.586, 6.5, 15.172], [-15.594, 3.128, 15.805], [-23.211, 6.354, 14.632], [-19.167, 2.56, 15.474], [-17.895, -1.819, 15.419], [-23.356, 1.195, 14.927], [-21.669, -2.094, 15.062], [-26.456, -0.205, 14.483], [-11.646, 1.88, 14.756], [-17.758, 4.818, 15.115], [-16.222, 0.234, 14.556], [-21.894, 3.435, 15.879], [-19.62, -0.18, 14.455], [-25.684, 2.639, 15.263], [-24.445, -1.944, 15.214], [-29.995, 1.649, 15.322], [-19.921, 4.626, 16.982], [-14.647, 0.803, 16.689], [-24.158, 3.741, 16.999], [-19.053, 0.061, 16.967], [-27.91, 2.499, 16.737], [-22.788, -0.83, 16.919], [-21.674, -4.739, 17.134], [-26.833, -1.433, 16.964], [-22.444, 5.784, 16.935], [-17.293, 1.869, 17.093], [-26.021, 5.419, 16.825], [-21.291, 1.159, 16.852], [-19.882, -2.934, 16.814], [-25.052, 0.494, 16.848], [-13.234, 3.059, 16.919], [-18.393, 6.72, 16.852], [-22.481, 6.364, 19.324], [-17.393, 2.865, 19.324], [-16.292, -1.508, 19.324], [-21.381, 1.991, 19.324], [-20.28, -2.382, 19.324], [-25.368, 1.116, 19.324], [-24.267, -3.257, 19.324], [-29.355, 0.242, 19.324], [-20.851, 8.244, 19.324], [-15.763, 4.746, 19.324], [-14.662, 0.372, 19.324], [-19.75, 3.871, 19.324], [-18.649, -0.502, 19.324], [-23.738, 2.996, 19.324], [-22.637, -1.377, 19.324], [-27.725, 2.122, 19.324], [-21.931, 4.177, 20.749], [-16.843, 0.679, 20.749], [-25.918, 3.303, 20.749], [-20.83, -0.196, 20.749], [-29.906, 2.428, 20.749], [-24.818, -1.07, 20.749], [-12.855, 1.553, 20.749], [-17.944, 5.052, 20.749], [-20.301, 6.057, 20.749], [-15.212, 2.559, 20.749], [-24.288, 5.183, 20.749], [-19.2, 1.684, 20.749], [-18.099, -2.688, 20.749], [-23.187, 0.81, 20.749], [-22.086, -3.563, 20.749], [-27.174, -0.065, 20.749], [-20.488, 6.801, 23.106], [-15.4, 3.303, 23.106], [-24.475, 5.926, 23.106], [-19.387, 2.428, 23.106], [-18.286, -1.945, 23.106], [-23.374, 1.553, 23.106], [-22.274, -2.82, 23.106], [-27.362, 0.679, 23.106], [-12.668, 0.81, 23.106], [-17.756, 4.308, 23.106], [-16.656, -0.065, 23.106], [-21.744, 3.434, 23.106], [-20.643, -0.939, 23.106], [-25.731, 2.559, 23.106], [-24.63, -1.814, 23.106], [-29.719, 1.684, 23.106], [-19.937, 4.614, 24.531], [-14.849, 1.116, 24.531], [-23.925, 3.74, 24.531], [-18.836, 0.242, 24.531], [-27.912, 2.865, 24.531], [-22.824, -0.633, 24.531], [-21.723, -5.006, 24.531], [-26.811, -1.508, 24.531], [-22.294, 5.62, 24.531], [-17.206, 2.122, 24.531], [-26.282, 4.746, 24.531], [-21.193, 1.247, 24.531], [-20.093, -3.126, 24.531], [-25.181, 0.373, 24.531], [-13.219, 2.996, 24.531], [-18.307, 6.495, 24.531]]}, "structure_relaxed_by_DFT": {"cell_angstrom": [[-10.176, 6.997, 0.0], [-10.861, -6.997, 0.0], [0.0, 0.0, 30.031]], "elements": ["W", "W", "W", "W", "W", "W", "C", "C", "C", "C", "C", "C", "W", "W", "W", "W", "W", "W", "C", "C", "C", "C", "C", "C", "W", "W", "W", "W", "W", "W", "W", "W", "W", "W", "W", "W", "W", "W", "W", "W", "W", "W", "C", "C", "C", "C", "C", "C", "W", "W", "W", "W", "W", "W", "C", "C", "C", "C", "C", "C", "W", "W", "W", "W", "W", "W", "W", "W", "W", "W", "W", "W", "W", "W", "W", "W", "W", "W", "C", "C", "C", "C", "C", "C", "W", "W", "W", "W", "W", "W", "C", "C", "C", "C", "C", "C", "W", "W", "W", "W", "W", "W", "W", "W", "W", "W", "W", "W", "Ga", "Ga", "Ga", "Ga", "Ga", "Ga", "Ga", "Ga", "Ga", "Ga", "Ga", "Ga", "Ga", "Ga", "Ga", "Ga", "Ga", "Ga", "Ga", "Ga", "Ga", "Ga", "Ga", "Ga", "Ga", "Ga", "Ga", "Ga", "Ga", "Ga", "Ga", "Ga", "Ga", "Ga", "Ga", "Ga", "Ga", "Ga", "Ga", "Ga", "Ga", "Ga", "Ga", "Ga", "Ga", "Ga", "Ga", "Ga", "Ga", "Ga", "Ga", "Ga", "Ga", "Ga", "Ga", "Ga", "Ga", "Ga", "Ga", "Ga", "Ga", "Ga", "Ga", "Ga", "Ga", "Ga", "Ga", "Ga", "Ga", "Ga", "Ga", "Ga", "Ga", "Ga", "Ga", "Ga", "Ga", "Ga", "Ga", "Ga", "Ga", "Ga", "Ga", "Ga", "Ga", "Ga", "Ga", "Ga", "Ga", "Ga", "Ga", "Ga", "Ga", "Ga", "Ga", "Ga"], "positions_angstrom": [[-3.513, -0.291, 5.623], [-17.538, -0.291, 5.623], [-10.526, -0.291, 5.623], [-11.383, 4.711, 5.773], [-15.232, -2.286, 5.773], [-8.219, -2.286, 5.773], [-11.822, 1.266, 5.622], [-4.809, 1.266, 5.622], [-18.834, 1.266, 5.622], [-13.462, 4.571, 5.5], [-17.311, -2.426, 5.5], [-10.298, -2.426, 5.5], [-5.278, -2.539, 6.158], [-8.442, 4.457, 6.158], [-12.291, -2.539, 6.158], [-13.206, 2.601, 6.373], [-6.193, 2.601, 6.373], [-10.042, -4.396, 6.373], [-9.911, 6.001, 6.308], [-13.76, -0.995, 6.308], [-6.747, -0.995, 6.308], [-8.292, 2.38, 6.342], [-12.141, -4.617, 6.342], [-15.304, 2.38, 6.342], [-10.363, 2.369, 6.717], [-14.212, -4.628, 6.717], [-7.2, -4.628, 6.717], [-8.231, 0.372, 6.924], [-1.218, 0.372, 6.924], [-15.243, 0.372, 6.924], [-12.348, 0.063, 7.44], [-5.336, 0.063, 7.44], [-19.361, 0.063, 7.44], [-3.042, -1.857, 7.73], [-17.068, -1.857, 7.73], [-10.055, -1.857, 7.73], [-10.394, 4.931, 8.267], [-14.243, -2.066, 8.267], [-7.23, -2.066, 8.267], [-15.178, 3.022, 8.517], [-8.165, 3.022, 8.517], [-12.014, -3.974, 8.517], [-10.246, 2.855, 8.732], [-14.095, -4.141, 8.732], [-7.082, -4.141, 8.732], [-1.654, -0.592, 8.719], [-15.679, -0.592, 8.719], [-8.666, -0.592, 8.719], [-12.328, 2.727, 8.983], [-5.315, 2.727, 8.983], [-9.164, -4.27, 8.983], [-10.08, 0.824, 9.302], [-3.067, 0.824, 9.302], [-17.092, 0.824, 9.302], [-13.748, 4.201, 9.532], [-6.735, 4.201, 9.532], [-10.584, -2.795, 9.532], [-12.166, 0.703, 9.532], [-5.153, 0.703, 9.532], [-19.178, 0.703, 9.532], [-14.265, 0.587, 9.767], [-7.244, 0.575, 9.764], [-11.094, -6.42, 9.76], [-5.034, -1.366, 10.032], [-19.05, -1.364, 10.052], [-12.045, -1.363, 10.033], [-12.235, 5.307, 10.477], [-16.092, -1.691, 10.476], [-9.086, -1.688, 10.492], [-10.063, 3.572, 10.736], [-13.906, -3.446, 10.731], [-6.912, -3.45, 10.73], [-14.271, 3.148, 11.242], [-7.241, 3.156, 11.266], [-11.111, -3.817, 11.266], [-11.998, 1.273, 11.553], [-4.987, 1.261, 11.575], [-19.03, 1.266, 11.582], [-14.089, 1.111, 11.836], [-7.071, 1.108, 11.839], [-10.947, -5.872, 11.831], [-14.088, 3.805, 13.314], [-7.092, 3.829, 13.378], [-10.978, -3.102, 13.313], [-9.178, 0.976, 11.93], [-2.196, 0.97, 11.969], [-16.219, 0.968, 12.019], [-10.093, 6.061, 12.275], [-13.944, -0.977, 12.215], [-6.927, -0.96, 12.28], [-10.561, 2.439, 12.482], [-3.562, 2.445, 12.513], [-7.444, -4.559, 12.565], [-2.005, -1.017, 12.519], [-16.014, -1.051, 12.56], [-9.016, -0.998, 12.557], [-4.063, -1.281, 12.507], [-18.087, -1.296, 12.538], [-11.078, -1.22, 12.555], [-12.024, 3.906, 12.924], [-15.868, -3.114, 12.907], [-8.871, -3.096, 12.911], [-9.173, 3.541, 13.487], [-13.085, -3.3, 13.456], [-5.985, -3.361, 13.346], [-13.901, 1.814, 13.765], [-6.853, 1.865, 13.772], [-10.869, -5.099, 13.785], [-20.588, 6.448, 15.143], [-15.532, 3.318, 15.908], [-23.174, 6.396, 14.589], [-19.18, 2.79, 15.428], [-17.69, -1.698, 15.273], [-23.327, 1.139, 14.863], [-21.541, -1.754, 14.875], [-26.362, -0.122, 14.481], [-11.515, 2.094, 14.841], [-17.737, 5.153, 14.926], [-16.291, 1.041, 14.768], [-22.061, 3.459, 15.89], [-19.359, 0.064, 14.351], [-25.625, 2.58, 15.212], [-24.305, -1.838, 15.169], [-30.024, 1.662, 15.357], [-20.029, 4.652, 17.03], [-14.264, 0.865, 16.549], [-24.428, 3.798, 17.063], [-19.095, -0.061, 16.963], [-27.839, 2.529, 16.746], [-22.663, -0.794, 16.924], [-21.489, -4.458, 17.28], [-26.89, -1.321, 16.972], [-22.568, 5.772, 16.949], [-17.408, 1.942, 17.025], [-26.019, 5.848, 16.86], [-21.226, 1.281, 16.834], [-19.732, -2.747, 16.571], [-24.976, 0.502, 16.883], [-13.129, 3.168, 16.887], [-18.471, 6.735, 16.865], [-22.471, 6.366, 19.339], [-17.383, 2.868, 19.339], [-16.282, -1.505, 19.339], [-21.37, 1.993, 19.339], [-20.269, -2.38, 19.339], [-25.358, 1.119, 19.339], [-24.257, -3.254, 19.339], [-29.345, 0.244, 19.339], [-20.84, 8.246, 19.339], [-15.752, 4.748, 19.339], [-14.651, 0.375, 19.339], [-19.74, 3.874, 19.339], [-18.639, -0.499, 19.339], [-23.727, 2.999, 19.339], [-22.626, -1.374, 19.339], [-27.714, 2.124, 19.339], [-21.92, 4.18, 20.764], [-16.832, 0.681, 20.764], [-25.908, 3.305, 20.764], [-20.82, -0.193, 20.764], [-29.895, 2.431, 20.764], [-24.807, -1.068, 20.764], [-12.845, 1.556, 20.764], [-17.933, 5.054, 20.764], [-20.29, 6.06, 20.764], [-15.202, 2.562, 20.764], [-24.278, 5.185, 20.764], [-19.189, 1.687, 20.764], [-18.088, -2.686, 20.764], [-23.177, 0.812, 20.764], [-22.076, -3.56, 20.764], [-27.164, -0.062, 20.764], [-20.477, 6.804, 23.121], [-15.389, 3.305, 23.121], [-24.465, 5.929, 23.121], [-19.376, 2.431, 23.121], [-18.276, -1.942, 23.121], [-23.364, 1.556, 23.121], [-22.263, -2.817, 23.121], [-27.351, 0.681, 23.121], [-12.658, 0.812, 23.121], [-17.746, 4.311, 23.121], [-16.645, -0.062, 23.121], [-21.733, 3.436, 23.121], [-20.632, -0.937, 23.121], [-25.721, 2.562, 23.121], [-24.62, -1.811, 23.121], [-29.708, 1.687, 23.121], [-19.927, 4.617, 24.546], [-14.839, 1.119, 24.546], [-23.914, 3.742, 24.546], [-18.826, 0.244, 24.546], [-27.902, 2.868, 24.546], [-22.813, -0.63, 24.546], [-21.713, -5.003, 24.546], [-26.801, -1.505, 24.546], [-22.284, 5.623, 24.546], [-17.196, 2.124, 24.546], [-26.271, 4.748, 24.546], [-21.183, 1.25, 24.546], [-20.082, -3.123, 24.546], [-25.17, 0.375, 24.546], [-13.208, 2.999, 24.546], [-18.296, 6.497, 24.546]]}, "work_of_adhesion_is_capped": "The calculated work to part is larger than the metal's own work of cohesion, so the work of adhesion is the latter. The work to part is the interface's, and a margin of under about 0.1 J/m² doesn't settle which would break first.", "notes_on_the_results": {"warnings": ["The first layer's atoms have moved sideways against one another by 0.8 Å in rms, so that layer has turned or rearranged under the rest of the film, and the results are for that structure. In PET-MAD this placing takes 2.56 J/m² to part, against a median of 2.55 for all 16.", "The ceramic's highest atom, from which the height is taken, is one W that stands 0.23 Å higher than the top of the bare face. It needn't have risen alone.", "Ga(010) is a costly face of α-Ga (1.32 J/m², against 0.75 for (100) by the same method), so it overstates how strongly gallium can hold."]}, "run_times": ["search of a film's placings with PET-MAD (204 atoms): 216 s on 16 vCPUs (AMD EPYC).", "r²SCAN+rVV10 relaxation of a slab, 6 runs (96 to 204 atoms): 51 to 1,559 s each on 16 vCPUs (AMD EPYC, Intel Xeon)."]}